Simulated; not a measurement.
{"formula": "Sr3ScTa2O9", "space_group": "P-3m1", "property": "plasma frequency and Fermi velocity", "method": {"name": "r²SCAN", "program": "The DFT code and BoltzTraP2 26.3.1", "known_error": "In our tests on 28 metals, its plasma frequencies missed the measured ones by 13% in the median and were mostly too high, most of all in the magnets Fe and FeSn, at 1.7 and 2.6 times the measured."}, "notes": ["BoltzTraP2 interpolated the bands from 336 irreducible k-points. The sums over the Fermi surface are at 300 K, without spin–orbit coupling. The plasma frequency is Drude's, unscreened. All electrons are taken to have one mean free path λ, which isn't calculated. Correlations that make electrons heavier are left out."], "values": {"plasma_frequency_eV": 3.03, "rms_fermi_velocity_1e5_m_per_s": 4.8, "resistivity_times_mean_free_path_1e-16_ohm_m2": 25.9, "lowest_plasma_frequency_eV": 2.94, "highest_plasma_frequency_eV": 3.07, "resistivity_times_mean_free_path_along_best_axis_1e-16_ohm_m2": 25.6, "resistivity_times_mean_free_path_along_worst_axis_1e-16_ohm_m2": 26.6}, "structure": {"cell": {"a": 5.718, "c": 6.999}, "sites": [["Sr", "1a", 0, 0, 0], ["Sr", "2d", "1/3", "2/3", 0.34], ["Sc", "1b", 0, 0, 0.5], ["Ta", "2d", "1/3", "2/3", 0.8314], ["O", "3e", 0.5, 0, 0], ["O", "6i", 0.1701, 0.8299, 0.6726]], "relaxed_in": "r²SCAN", "starting_structure": "a calculated one from the Alexandria database"}, "ground_state": {"method": "r²SCAN", "program": "dft", "energy_above_hull_meV_per_atom": 41, "magnetic_order": "none"}, "notes_on_the_results": {"notes": ["The plasma frequency is 3.07 eV in the ab plane and 2.94 along c, with a root mean square of 3.03. On their own k-mesh, these sums have 0.20 states per eV and atom at the Fermi level.", "The resistivity times λ is 25.6 × 10⁻¹⁶ Ω m² in the ab plane and 26.6 along c, with a harmonic mean of 25.9.", "The remaining notes are on the crystal's structure and ground state.", "The ground state's Fermi level lies about 0.6 eV above a gap of about 3.6 eV, with 1 electron between them for every 15 atoms."]}, "run_times": {"this_property": ["r²SCAN single point with band energies, 5 runs (15 atoms, 288 k-points): from 10 s (bands at 55 k-points) to 27 s (bands at 320 k-points) on 16 vCPUs (AMD EPYC), summing to 1.7 min.", "BoltzTraP2, band interpolation and Boltzmann transport, 3 runs (15 atoms, 3 bands): from 3 s (55 irreducible k-points) to 3 s (336 irreducible k-points) on 4 vCPUs (AMD EPYC), summing to 9 s.", "Together these used 28 vCPU-minutes."]}}